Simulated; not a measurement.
{"formula": "Rb2In3", "space_group": "I4/mmm", "property": "infrared spectrum", "method": {"name": "r²SCAN, from the harmonic vibrations at Γ and the Born charges", "program": "dft", "known_error": "In our tests of r²SCAN on 200 measured infrared and Raman lines of 41 crystals, half of the frequencies were within 1.6% and nine in ten within 7%, soft ones worst, but no intensity was compared with a measurement."}, "notes": ["By symmetry, the optical modes are 3A1g + 2B1g + B2g + 4Eg, seen in Raman spectra alone; 3A2u + 4Eu, seen in infrared spectra alone; and A2g + B2u, seen in neither.", "The lines are at their harmonic, transverse frequencies. Stability away from Γ wasn't calculated. Intensities are areas, averaged over directions and for a mole of the formula as it's written. A relative one has the largest as 100, and is null where symmetry forbids the line. Brackets give the direction of the field that is absorbed. Only the main shares of the kinetic energy are given."], "caution": "Some of these results are doubtful; see the notes after them.", "structure": {"cell": {"a": 6.914, "c": 15.941}, "sites": [["Rb", "4d", 0, 0.5, 0.25], ["Rb", "4e", 0, 0, 0.3905], ["In", "4e", 0, 0, 0.1468], ["In", "8i", 0.2956, 0, 0]], "relaxed_in": "r²SCAN", "starting_structure": "a calculated one from the Materials Project"}, "values": {"infrared_active_lines": 7, "strongest_line_cm-1": null}, "ground_state": {"method": "r²SCAN", "program": "dft", "energy_above_hull_meV_per_atom": 0, "magnetic_order": "none"}, "notes_on_the_results": {"notes": ["In r²SCAN the least direct gap is only 0.28 eV, under our limit of 0.3 eV, below which the response to a field may not be converged. So the spectrum's numbers are only as calculated, and none but the number of lines counts as a value.", "The second strongest line, at 56 cm⁻¹, is 93% as strong as the strongest, so a small error could make them change places.", "The Born charges, as means over directions and each element's atoms, are 1.09 for Rb and −0.72 for In. A line's dipole needn't follow from the mean Born charges, since their principal values run from 0.80 to 1.53 for Rb and from −1.78 to 0.58 for In.", "The lowest frequency is too near zero to tell whether the crystal would distort, since for such a vibration a real one under 20 cm⁻¹ can't be told from an imaginary one.", "The remaining notes are on the crystal's structure and ground state.", "In r²SCAN, a gap as narrow as this crystal's is often half the real one, or less."]}, "run_times": {"this_property": ["r²SCAN DFPT Γ-point phonons, permittivity and Born charges with their ground state (10 atoms, 147 k-points, 1,176-point k-mesh for the density and further k-points of its own for the field's response): 2.9 min on 16 vCPUs (AMD EPYC)."]}}